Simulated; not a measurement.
{"formula": "U2Co3Al9", "space_group": "Cmcm", "property": "Bader charges", "method": {"name": "r²SCAN, with Bader's analysis of the density", "program": "our DFT code", "known_error": "In our tests on over 100 crystals, our DFT code's and VASP's mean charges of an element differed by 0.01 e in the median, and by about 0.3 e at most, in perchlorates, where our DFT code's match a calculation with all the electrons."}, "notes": ["Sites are numbered by element in the order of the structure's list, and are given only where an element's atoms differ by 0.05 e or more.", "A Bader charge is not an oxidation state: in a salt it's usually smaller, and in an alloy it also counts how the atoms share the space.", "Our own script averages the atoms' charges, and gives any maximum of the density on a bond between two like atoms of a non-metal or metalloid to those atoms.", "Electrons between the atoms, as in an electride, count as an atom's unless the density has a maximum there.", "The values leave out spin–orbit coupling.", "The remaining notes are on the crystal's structure and ground state.", "r²SCAN puts the magnetic metals Cr, Fe and Co too low in energy beside many of their compounds, so one that has been made can seem unstable, most of all where that element is among its competing phases.", "A partly filled 5f shell has several states in r²SCAN, and a calculation can end in one that is up to 0.1 eV per atom above the lowest, with another gap and another ranking of the magnetic orders. In our tests, r²SCAN's volumes for metals with moments on uranium ran from 4% too small to 7% too large.", "DFT can miss strong correlation in the 5f bands of uranium, so the real states at the Fermi level may be quite different.", "r²SCAN can give a metal moments that are too large, or that the real one lacks, and can choose the wrong order."], "caution": "The crystal's structure or ground state is in some doubt; see the notes after the results.", "values": {"mean_charges_e": {"U": 0.93, "Co": -3.13, "Al": 0.84}, "charges_of_unlike_sites_e": {"Co1": -2.98, "Co2": -3.21, "Al1": 0.44, "Al2": 1.0, "Al3": 0.76, "Al4": 0.9}, "mean_basin_volumes_Å3": {"U": 22.1, "Co": 24.7, "Al": 11.2}}, "structure": {"cell": {"a": 12.743, "b": 7.5, "c": 9.167}, "sites": [["U", "8g", 0.1595, 0.1687, 0.25], ["Co", "4a", 0, 0, 0], ["Co", "8e", 0.3276, 0, 0], ["Al", "4c", 0, 0.8715, 0.25], ["Al", "8f", 0, 0.3337, 0.0406], ["Al", "8g", 0.1064, 0.5519, 0.25], ["Al", "16h", 0.1679, 0.1681, 0.5714]], "relaxed_in": "r²SCAN", "starting_structure": "a calculated one from the Materials Project"}, "ground_state": {"method": "r²SCAN", "program": "our DFT code", "energy_above_hull_meV_per_atom": 21, "magnetic_order": "antiferromagnetic"}, "notes_on_the_results": {"notes": ["The remaining notes are on the crystal's structure and ground state.", "The ground state's moments on uranium are the spins alone, without the orbital moments that spin–orbit coupling brings. The real moments on uranium, and their order, may be quite different, and in many such metals they vanish."]}, "run_times": {"this_property": ["Our DFT code, r²SCAN single point with Bader charges (56 atoms, 96 k-points, spin-polarised): 3.5 min on 16 vCPUs (AMD EPYC)."]}}